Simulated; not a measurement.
{"film": "amorphous InGaZnO₄ of low density (5.24 g/cm³)", "defect": "an oxygen vacancy", "method": "Plane-wave PAW DFT in VASP 6.6.1, with the potentials In_d, Ga_d_GW, Zn, O and H, at 450 eV, in a periodic amorphous cell of about 72 metal atoms, made self-consistent at the one k-point (¼, ¼, ¼). Each run begins with a rough one in PBEsol, which in a charged cell gives a BRMIX warning, as it starts from neutral atoms. Every run is a single point at a structure that r²SCAN relaxed in our DFT code, in a cell that a learned potential had quenched. A defect's structure is a minimum from a search about one site. It needn't be the lowest there, nor its charge the stable one. The cell has one defect for about 100 O, and a uniform background cancels any charge. Its O are matched to the perfect film's by the least movement, which also names any vacant site, and a distance from the defect is from the nearest of that site and its H. The O K edge is the absorption of X-rays by one O's 1s electron, in the dipole approximation, as the mean of three polarisations. The cell is made self-consistent, without spin, with a whole 1s electron or half of one taken from that O and from the cell, in the meta-GGA r²SCAN or LAK. With that density held, the empty levels are found at four special k-points. A line's energy is its level, plus the cost in total energy of the whole hole in the same functional, plus one constant for each method, which puts crystalline ZnO's highest peak at 537.6 eV, the median of seven published spectra, which span 1.1 eV. Lines are Gaussians, 1 eV wide at half height, and there are no vibrations or excitations of a second electron. Everything is for 528 to 548 eV. The edge is where the cross-section first reaches 0.25 Mb, the mean energy is weighted by it, and a peak is a maximum that stands out by 3% of the highest. An initial-state shift is the depth of r²SCAN's 1s level with no hole, less the mean in the perfect cell. For that, the levels of the half of the atoms that lie furthest from the defect are aligned with the perfect cell's. The O is the hydroxyl's, or at a vacancy the one within 4 Å whose level the vacancy changes most, up or down. It's compared with the O at the same site of the perfect film. A film's spectrum would be the mean over all its O. The initial-state shifts aren't corrected for the charged defect's periodic images or background. In, Ga and Zn count as bonded to O within 2.65, 2.35 and 2.5 Å, and to H within 2.45, 2.2 and 2.25, and H to O within 1.3.", "film's_making": "The film is modelled by 8 cubic, periodic and stoichiometric cells of 168 atoms, with no surface and no hydrogen of their own. A learned potential cooled each from a melt, at 10 K/ps from 1,900 to 700 K, in a swollen box that it then released, which left it less dense, with wider voids. r²SCAN relaxed the cells to zero pressure, though a cube keeps a shear stress of about 1 GPa, and aged them: it put a vacancy (neutral, and +2) or a proton at each O, or a hydride beside each metal atom, relaxed, undid that and relaxed again, and kept any form that was over 0.04 eV lower with no O–O or metal–metal bond. A wider search can still find lower ones. A sputtered or ALD film isn't made so, and its structure may differ.", "known_errors": "At three sites in r²SCAN with a whole hole, a 3×3×3 mesh in place of the four k-points changed the cross-section by 1% on average, and moved the edge and peaks by at most 0.1 eV, though a faint peak can come or go. No larger cell was tried, and no second code has repeated a spectrum.", "lab_check": "Six measured peaks of crystalline β-Ga₂O₃, In₂O₃ and Mg(OH)₂ were compared with our nearest ones. On the scale that we had fixed beforehand, from the highest peaks of ZnO and MgO, r²SCAN's with a whole hole were 1.0 eV off on average, or 30% of the peaks' spacing, which misses our bar of 15%. That matched different peaks of MgO, so after seeing the spectra we set the scale here on ZnO alone. On it the miss is 0.5 eV (15%) with a whole hole in either functional, which is no fresh test. Half a hole does as well on the oxides, but gives no separate first peak in the hydroxide. The heights weren't checked, and we found no measured spectrum of a film like these or of a defect.", "series": "O K edges: oxygen vacancies in amorphous InGaZnO₄ of low density (5.24 g/cm³)", "cell": {"name": "cell 8, site 78", "atoms_with_no_defect": "In24 Ga24 Zn24 O96", "side_Å": 13.34, "film's_density_g/cm³": 5.24}, "charge": "+2", "metals_about_the_vacant_site_in_the_perfect_film": "InGaZn", "atoms_within_4_Å_of_the_defect_or_described_below,_by_their_numbers_in_this_cell,_xyz_in_Å": "the vacant site: 0.00 0.00 0.00; In 9: 1.31 -0.13 -1.23; O 100: -0.64 0.55 -1.81; Zn 54: -1.18 1.78 -0.22; O 109: -2.08 0.11 0.73; O 116: 2.06 0.56 0.63; Ga 36: -1.34 -1.59 1.45; Zn 49: -2.36 -0.55 -1.33; O 101: 0.36 -2.33 1.48; O 141: -0.22 2.52 1.23; O 155: -1.72 -2.33 -0.23; O 118: 1.20 -2.12 -1.78; Zn 70: 0.20 -3.03 -0.48; Zn 67: -0.80 1.36 2.66; Zn 62: 1.50 -1.05 2.53; Zn 59: 1.80 2.57 1.35; O 134: 0.14 -0.09 3.43; O 160: -1.23 3.14 -1.62; O 103: 2.39 0.30 -2.92; Ga 41: -1.01 2.00 -3.08", "about_this_form": ["The film doesn't go back once this defect is undone, so its changes include a lasting rearrangement."], "O": "atom 116", "is": "the most changed O within 4 Å", "neighbours_(and_how_many_O_each_metal_has)": "In at 2.12 Å (4 O), In at 2.15 Å (5 O), Zn at 2.15 Å (4 O)", "from_the_defect_Å": 2.22, "in_the_perfect_film": "Zn at 1.86 Å (3 O), Zn at 1.89 Å (4 O), In at 2.05 Å (5 O)", "moved_from_there_Å": 1.52, "initial-state_shift_in_r²SCAN_eV": 0.68, "of_which_the_change_from_the_perfect_film_eV": 0.91, "absorption_in_the_perfect_film": {"cross-section_in_Mb_at_every_0.5_eV_from_528_eV": {"r²SCAN, whole hole": "0.00 0.00 0.00 0.00 0.00 0.03 0.08 0.18 0.37 0.65 0.85 0.83 0.76 0.81 0.86 0.82 0.79 0.77 0.82 0.84 0.78 0.61 0.45 0.42 0.45 0.41 0.37 0.38 0.36 0.35 0.36 0.35 0.35 0.37 0.42 0.45 0.41 0.36 0.32 0.35 0.37", "r²SCAN, half a hole": "0.00 0.00 0.00 0.00 0.02 0.05 0.11 0.21 0.35 0.53 0.70 0.78 0.77 0.83 0.85 0.89 0.94 0.95 0.99 1.05 0.99 0.81 0.68 0.64 0.59 0.52 0.50 0.48 0.44 0.43 0.42 0.40 0.40 0.46 0.51 0.50 0.43 0.37 0.38 0.40 0.41", "LAK, whole hole": "0.00 0.00 0.00 0.00 0.01 0.04 0.10 0.24 0.52 0.81 0.85 0.74 0.71 0.77 0.78 0.79 0.78 0.79 0.84 0.78 0.66 0.51 0.42 0.42 0.44 0.40 0.38 0.36 0.33 0.35 0.37 0.36 0.36 0.38 0.42 0.41 0.37 0.32 0.32 0.34 0.35"}, "peaks_in_eV_(and_Mb)": {"r²SCAN, whole hole": "533.1 (0.86), 534.9 (0.86), 537.4 (0.84), 540.0 (0.45), 545.4 (0.45)", "r²SCAN, half a hole": "537.6 (1.05), 545.2 (0.51)", "LAK, whole hole": "532.8 (0.87), 537.0 (0.84), 539.9 (0.44), 545.1 (0.43)"}, "edge_eV": {"r²SCAN, whole hole": 531.73, "r²SCAN, half a hole": 531.67, "LAK, whole hole": 531.52}, "mean_energy_eV": {"r²SCAN, whole hole": 538.43, "r²SCAN, half a hole": 538.69, "LAK, whole hole": 538.28}}, "absorption_with_the_defect": {"cross-section_in_Mb_at_every_0.5_eV_from_528_eV": {"r²SCAN, whole hole": "0.00 0.00 0.00 0.01 0.06 0.20 0.33 0.70 1.02 0.91 0.89 0.88 0.80 0.65 0.56 0.64 0.79 0.75 0.56 0.42 0.37 0.39 0.43 0.48 0.49 0.48 0.47 0.43 0.39 0.37 0.33 0.30 0.31 0.31 0.30 0.31 0.32 0.36 0.39 0.41 0.45", "r²SCAN, half a hole": "0.00 0.00 0.00 0.01 0.07 0.20 0.36 0.70 0.99 1.12 1.13 1.05 0.90 0.75 0.73 0.87 1.01 0.93 0.71 0.55 0.51 0.53 0.55 0.57 0.59 0.59 0.56 0.52 0.50 0.44 0.38 0.37 0.36 0.34 0.34 0.35 0.37 0.40 0.41 0.44 0.47", "LAK, whole hole": "0.00 0.00 0.00 0.01 0.10 0.22 0.39 0.85 1.00 0.87 0.90 0.86 0.73 0.58 0.55 0.66 0.78 0.68 0.49 0.38 0.36 0.38 0.43 0.47 0.48 0.46 0.44 0.42 0.39 0.36 0.32 0.31 0.31 0.30 0.29 0.30 0.32 0.36 0.39 0.41 0.44"}, "peaks_in_eV_(and_Mb)": {"r²SCAN, whole hole": "532.0 (1.03), 536.2 (0.80), 540.0 (0.49)", "r²SCAN, half a hole": "532.8 (1.14), 536.1 (1.01), 540.3 (0.60)", "LAK, whole hole": "531.8 (1.02), 533.0 (0.90), 536.0 (0.79), 539.8 (0.48)"}, "edge_eV": {"r²SCAN, whole hole": 530.71, "r²SCAN, half a hole": 530.7, "LAK, whole hole": 530.66}, "mean_energy_eV": {"r²SCAN, whole hole": 537.78, "r²SCAN, half a hole": 537.77, "LAK, whole hole": 537.71}}, "change_from_the_perfect_film_eV": {"edge": {"r²SCAN, whole hole": -1.02, "r²SCAN, half a hole": -0.97, "LAK, whole hole": -0.86}, "mean energy": {"r²SCAN, whole hole": -0.65, "r²SCAN, half a hole": -0.91, "LAK, whole hole": -0.57}}, "run_times": ["r²SCAN ground state, with core levels and field gradients, in VASP, 2 runs (167 to 168 atoms): 573 to 709 s each on 16 vCPUs (AMD EPYC).", "r²SCAN single point with a core hole, and its absorption at that density, in VASP, 2 runs (167 to 168 atoms): 2,281 to 2,906 s each on 16 vCPUs (AMD EPYC, Intel Xeon).", "r²SCAN single point with half a core hole, and its absorption at that density, in VASP, 2 runs (167 to 168 atoms): 2,236 to 2,873 s each on 16 vCPUs (AMD EPYC).", "LAK single point with a core hole, and its absorption at that density, in VASP, 2 runs (167 to 168 atoms): 2,684 to 4,785 s each on 16 vCPUs (AMD EPYC).", "LAK ground state, with core levels and field gradients, in VASP, 2 runs (167 to 168 atoms): 739 to 772 s each on 16 vCPUs (AMD EPYC, Intel Xeon)."]}